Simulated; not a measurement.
{"formula": "Y3Pd4Ge6", "space_group": "P2_1/m", "property": "electric field gradients and quadrupole couplings", "method": {"name": "r²SCAN", "program": "our DFT code", "known_error": "In our tests on 74 crystals, 83 quadrupole couplings of various elements lay typically 10% from the measured ones, and within 25% four times in five, though small ones can be far off."}, "notes": ["The gradients are for atoms at rest. Vzz is the tensor's principal value of largest size. A coupling is the size of eQVzz/h, for the isotope's tabulated quadrupole moment Q (Stone, IAEA, INDC(NDS)-0833, 2021). A site's number counts its element's sites in the structure's order."], "caution": "Some of these results are doubtful; see the notes after them.", "values": {"sites": {"Y1": {"Vzz_1e21_V_per_m2": 1.84, "asymmetry": 0.13}, "Y2": {"Vzz_1e21_V_per_m2": 1.36, "asymmetry": 0.17}, "Y3": {"Vzz_1e21_V_per_m2": -1.14, "asymmetry": 0.88}, "Pd1": {"Vzz_1e21_V_per_m2": -3.73, "asymmetry": 0.61, "isotope": "105Pd", "quadrupole_coupling_size_MHz": 59.6, "highest_NQR_line_MHz": 16.8}, "Pd2": {"Vzz_1e21_V_per_m2": -5.26, "asymmetry": 0.9, "isotope": "105Pd", "quadrupole_coupling_size_MHz": 83.9, "highest_NQR_line_MHz": 22.6}, "Pd3": {"Vzz_1e21_V_per_m2": null}, "Pd4": {"Vzz_1e21_V_per_m2": -5.48, "asymmetry": 0.8, "isotope": "105Pd", "quadrupole_coupling_size_MHz": 87.5, "highest_NQR_line_MHz": 23.9}, "Ge1": {"Vzz_1e21_V_per_m2": 8.58, "asymmetry": 0.02, "Vzz_axis": "at 87° to its shortest bond (to Pd)", "isotope": "73Ge", "quadrupole_coupling_size_MHz": 40.6, "highest_NQR_line_MHz": 6.77}, "Ge2": {"Vzz_1e21_V_per_m2": -1.85, "asymmetry": 0.69, "Vzz_axis": "towards a neighbouring Pd", "isotope": "73Ge", "quadrupole_coupling_size_MHz": 8.79, "highest_NQR_line_MHz": 1.41}, "Ge3": {"Vzz_1e21_V_per_m2": -8.79, "asymmetry": 0.14, "Vzz_axis": "along c", "isotope": "73Ge", "quadrupole_coupling_size_MHz": 41.7, "highest_NQR_line_MHz": 6.93}, "Ge4": {"Vzz_1e21_V_per_m2": 8.4, "asymmetry": 0.01, "Vzz_axis": "at 86° to its shortest bond (to Pd)", "isotope": "73Ge", "quadrupole_coupling_size_MHz": 39.8, "highest_NQR_line_MHz": 6.63}, "Ge5": {"Vzz_1e21_V_per_m2": 12.5, "asymmetry": 0.07, "Vzz_axis": "along b", "isotope": "73Ge", "quadrupole_coupling_size_MHz": 59.3, "highest_NQR_line_MHz": 9.88}, "Ge6": {"Vzz_1e21_V_per_m2": -8.98, "asymmetry": 0.3, "Vzz_axis": "at 60° to its shortest bond (to Pd)", "isotope": "73Ge", "quadrupole_coupling_size_MHz": 42.6, "highest_NQR_line_MHz": 7.04}}}, "structure": {"cell": {"a": 8.795, "b": 4.344, "c": 13.085, "beta": 99.77}, "sites": [["Y", "2e", 0.0597, 0.25, 0.3169], ["Y", "2e", 0.5965, 0.25, 0.3149], ["Y", "2e", 0.7653, 0.25, 0.0608], ["Pd", "2e", 0.1531, 0.25, 0.5855], ["Pd", "2e", 0.4653, 0.25, 0.8783], ["Pd", "2e", 0.6441, 0.25, 0.608], ["Pd", "2e", 0.973, 0.25, 0.8776], ["Ge", "2e", 0.1227, 0.25, 0.0739], ["Ge", "2e", 0.1939, 0.25, 0.776], ["Ge", "2e", 0.3802, 0.25, 0.4934], ["Ge", "2e", 0.4142, 0.25, 0.074], ["Ge", "2e", 0.698, 0.25, 0.7933], ["Ge", "2e", 0.8701, 0.25, 0.5101]], "relaxed_in": "r²SCAN", "starting_structure": "a guess, made by putting other elements into another crystal's structure, and relaxing or resizing it with learned potentials"}, "ground_state": {"method": "r²SCAN", "program": "our DFT code", "energy_above_hull_meV_per_atom": 33, "magnetic_order": "none"}, "notes_on_the_results": {"notes": ["In 10²¹ V/m², Vzz comes out as −1.3 (asymmetry 0.89) at Pd3. That isn't given as a value, since it changes much with the k-points.", "By Löwdin's projections, Ge3's p orbital along the axis of Vzz holds 1.12 electrons, and the two across it 0.88 each on average; Ge5's p orbital along the axis of Vzz holds 0.81 electrons, and the two across it 0.98 each on average; Ge6's p orbital along the axis of Vzz holds 1.13 electrons, and the two across it 0.91 each on average. These counts move charge from anions to cations, so they compare only between sites with like neighbours, and to about 0.03 electron. In our tests such counts followed large changes of a gradient, but not always those of about 10%.", "The gradient at Pd1, Pd2 and Pd4 is what is left of large parts that cancel. In our repeats of gradients over 0.3 × 10²¹ V/m² that passed our other checks, our DFT code's and VASP's sizes differed by over a quarter at 3 of 36 sites of Pd and 12 of 55 of Pt.", "At Y1, Y2, Y3, Pd1, Pd2 and Pd4, a coarser mesh of k-points may change the gradient by up to a quarter, or by 0.04 × 10²¹ V/m² where it is small.", "Where the asymmetry is near 1, Vzz's sign and axis say little."]}, "run_times": {"this_property": ["Our DFT code, r²SCAN single point with electric field gradients, 2 runs (26 atoms): 30 s (100 k-points) and 49 s (210 k-points) on 16 vCPUs (Intel Xeon).", "Our DFT code, r²SCAN single point (26 atoms, 192 k-points): 37 s on 16 vCPUs (AMD EPYC).", "Together these used 31 vCPU-minutes."]}}